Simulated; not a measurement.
{"formula": "CuU3O10", "space_group": "P-1", "property": "magnetic ground state among collinear orders", "method": {"name": "r²SCAN+U (U = 3 eV on Cu)", "program": "dft", "known_error": "It can choose the wrong order, or give one to a crystal that really has none, and on three antiferromagnets of divalent Cu in our tests, r²SCAN with a U made the strongest coupling 1.3 to 1.9 times the measured one."}, "notes": ["The moments are spins alone, and a site's is that within a sphere whose radius is about 0.4 of its atom's shortest bond.", "A label such as U1 counts that element's sites, in the structure's order.", "The values with spin–orbit coupling rest on a further run, with no atom moved and the spins started along c. All the others leave it out.", "In our tests on ten oxides and oxychlorides of divalent Cu, the gap in r²SCAN with a U missed measured ones by 0.4 eV on average, and was from 1.0 too narrow to 0.4 too wide.", "With spin–orbit coupling a gap in r²SCAN+U is usually too narrow, so it needn't be nearer the real one than the gap without."], "caution": "Some of these results are doubtful; see the notes after them.", "values": {"magnetic_order": "antiferromagnetic", "kind_of_order_is_decided_in_this_method": true, "net_moment_μB_per_formula_unit": 0.0, "site_moments_μB": {"Cu": [0.72, -0.72], "U1": [0.05, -0.05], "O1": [0.04, -0.04], "O5": [0.05, -0.05]}, "with_spin_orbit": {"sizes_of_spin_moments_μB": {"Cu": 0.72}}, "without_it_on_the_same_k_points": {"sizes_of_spin_moments_μB": {"Cu": 0.72}}, "list_of_orders": [{"order": "the ground state's order (spins opposed in none of the Cu–Cu pairs at 5.61 Å, all at 5.63 Å and none at 7.60 Å)", "energy_meV_per_magnetic_atom": -1.6}, {"order": "spins opposed in all of the Cu–Cu pairs at 5.61 Å, none at 5.63 Å and none at 7.60 Å", "energy_meV_per_magnetic_atom": -1.5}, {"order": "spins opposed in all of the Cu–Cu pairs at 5.61 Å, all at 5.63 Å and none at 7.60 Å", "energy_meV_per_magnetic_atom": -0.2}, {"order": "parallel spins", "energy_meV_per_magnetic_atom": 0}]}, "structure": {"cell": {"a": 5.609, "b": 5.625, "c": 7.596, "alpha": 70.97, "beta": 70, "gamma": 70.7}, "sites": [["Cu", "1a", 0, 0, 0], ["U", "1b", 0, 0, 0.5], ["U", "2i", 0.4553, 0.5437, 0.7699], ["O", "2i", 0.0832, 0.9265, 0.7479], ["O", "2i", 0.2392, 0.3293, 0.8616], ["O", "2i", 0.2911, 0.6875, 0.4681], ["O", "2i", 0.3136, 0.2356, 0.352], ["O", "2i", 0.3073, 0.7011, 0.0356]], "relaxed_in": "r²SCAN+U (U = 3 eV on Cu)", "starting_structure": "a calculated one from the Materials Project"}, "ground_state": {"method": "r²SCAN+U", "program": "dft", "energy_above_hull_meV_per_atom": 0}, "notes_on_the_results": {"notes": ["By their coarse meshes of k-points, the list's energies can be several meV off.", "Spins are parallel out to 5.61 Å, and opposed in all of the Cu–Cu pairs at 5.63 Å and in all at 6.50 Å. The spins form alternating (010) layers, 5.2 Å apart.", "This is the lowest state found from nine collinear starts. The list's distances and energies, per Cu, are from rougher runs with fewer k-points, on the structure relaxed from parallel spins. With the full k-points, and relaxed only where that promised a gain, this state lies 1.5 meV per Cu below parallel spins. Relaxing this order promised next to no gain, so its structure is the one to which the parallel start relaxed. The list leaves out further states, from +1.8 up.", "The electrons with a U may settle in several states, and this is the lowest that a search found in this cell."]}}